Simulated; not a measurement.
{"film": "Ir", "face": "Ir(111)", "precursor": "IrCl(CO)3", "co_reactants": ["Si2H6"], "about": "A calculated cycle of thermal atomic layer deposition (ALD), in growth on one face of the film itself, so it says nothing of nucleation on another material. Its values are calculated, and use a measurement only where they say so. The precursor and the process may never have been tried, and volatility wasn't calculated. * marks an adsorbed species, (g) a gas and (s) a solid. Formulas show which atoms are joined, and no multiple bonds.", "caveat": "In rev-vdW-DF2's tests of this slab with Cl, CO and an adatom, a finer k-mesh than the energies' moved an energy of adsorption by up to 0.02 eV (1.0%), a wider cell (where the site was the same) by 0.05 eV (2.3%), and more held layers by 0.06 eV (2.9%), where the percentages are of those energies' mean size.", "series": ["Thermal ALD on Ir(111) with Si2H6, in which the metal's precursor changes", "Thermal ALD on Ir(111) from IrCl(CO)3, in which the co-reactant changes", "Thermal ALD from IrCl(CO)3 and Si2H6, in which the film or its face changes"], "conditions": "IrCl(CO)3 at 10 Pa for 2 s, then Si2H6 at 100 Pa for 10 s, each followed by 5 s in vacuum.", "method": {"slab": "The slab was cut from the crystal at rev-vdW-DF2's lattice (a = 3.859 Å), and is 11.1 Å thick, with its lowest 67% of atoms held.", "dft": "Plane-wave PAW DFT in our DFT code. Each adsorbed fragment and each step was calculated alone on a slab about 11 to 14 Å wide. Learned potentials proposed poses and paths, and rev-vdW-DF2 gave the structures and the adsorbates' harmonic vibrations. r²SCAN+rVV10, optB88-vdW and RPBE are single points on those. optB88-vdW is close kin to rev-vdW-DF2, so their agreement shows little. RPBE has no dispersion, and can leave a molecule unbound on those structures, which acts as a false barrier to its landing, so its kinetics means little for bulky precursors.", "network": "The steps were listed by rule: the loss of each ligand, the scissions of small fragments, chosen transfers of H and of ligands, and the ways to volatile products. A step outside that list may be faster. A metal complex or silane that any of our cycles doses is taken only in the pose in which it lands, even where a step makes it on the face. Some have a form that is lower by 0.2 to about 2 eV, so such a step can be far too slow. No step here joins C* to C2*, which can matter. ", "rates": "Harmonic transition-state theory, on the adsorbates' own modes less a saddle's lowest, with those under 50 cm⁻¹ raised to that, and ideal gases with their full entropy. There's no tunnelling, and equivalent paths count once. Diffusion and a molecule's landing in its adsorbed state are assumed to have no barrier. An atom joins or leaves a solid, with no barrier, as a bare adatom. On a flat face a lone one usually lies well above the solid, so the last ligand may leave more easily at a real step or island. A metal atom can also do so with one of the face's O, as at a kink, and in a further run with one halogen. Either can give etching, which may or may not be real. Where DFT's layers of a compound film's own elements, or of Al or Zn, gather into islands, atoms also pass straight between those and the solids, which can speed etching as well as growth, though a step's values are a lone adatom's. Other atoms first have to leave theirs.", "simulation": "Our own mean-field rate equations, with 15 sites a nm² and nothing fitted to measurements, ran from the clean face for up to 100 cycles. Residues can go on building up for thousands, so even a growth that isn't marked as still changing may later fall, or stop. By-products never return, one with a metal, Si or B but no C or H leaves no faster than its vapour pressure in that functional allows (where it isn't also a reactant, and the calculated solids and 100 Pa of O2 can make it up; RPBE's is often many powers of ten above the others', and can give false etching), and the face keeps its structure. In a cycle, residues stay on top and block the face, and a solid that their chemical potentials favour is only noted. The precursor was also run by itself, on the steps that all its cycles on this face share, and once more with its metal's carbides, nitrides, oxides and phosphides free to grow and one atomic layer of the film within reach. Any carbon of its own can also become graphite, with no barrier, in a third such run, and in no other. In those three its own O, and its N except on a nitride, are crowded as its other fragments are. No other solid has a surface of its own, so the model can miss the growth of an oxide that ends a real window. The cycles ended sooner only where they repeated exactly, or were very slow to integrate. Any others are marked as still changing if their deposit varied by over 5% plus 0.005 atoms a nm² in the last 30, unless they swing. A swing's mean can depend on the time steps. Si or B that nothing takes up stays adsorbed, so its dose limits itself by assumption. Bare foreign adatoms that are under 1e-20 a site name no solid, unless the face also holds islands of them, or bare carbon chains. A gas whose solids weren't calculated is assumed to have another halide's vapour pressure: IrCl3 takes IrI3's. In rev-vdW-DF2 at 300 °C, 37 pairs of one metal's like chlorides, bromides and iodides, of which at least one was under 100 Pa, differed by a mean 0.8 powers of ten (6% of the free energy of vaporisation), and Mo's and Rh's fluorides by up to 4.", "crowding": "A fragment's binding weakens as in DFT's layers of it, or of one with the same two or more atoms other than H, and steeply beyond the densest, which a small cell can make too sharp for a large ligand. Any other, and NH3, is raised by the layer's spreading pressure times its van der Waals footprint, and if it's volatile by at most its binding. Any attraction in DFT's layers is left out, unless single atoms gather into islands. A gas with a calculated vapour pressure counts as volatile above 1e-4 Pa, a sharp switch that can itself start or stop the growth. Only this cycle's own layers lend their curves, so another cycle on this face may crowd the same fragment differently. A molecule that may lie on top of the layer takes almost no room, so one that evaporates slowly can pile up past a layer. A metal complex's saddle is raised as its reactants are, and any other by the mean of its two sides. There are no hydrogen bonds between unlike species, so NH3 and H2O are hindered too much. In 5678 of our rev-vdW-DF2 calculations of a fragment or a saddle in a layer of another, made after this rule was chosen, the mean rise was 0.52 eV, and 0.80 eV by this rule, whose mean error was 0.50 eV (77% of the rises' mean size). 40% of those layers were of O, CO, Cl or F, and 75% on pure metals. A full layer can jam, since a step's products need their whole size in it, which can give a false lack of growth. Growth can be very sensitive to those sizes: making one residue 7% smaller cut one cycle's a hundredfold, and giving fragments that differ only in H their own sizes, in place of one, moved some onsets by over 200 K, in several functionals alike. The model also assumes that H crowds only H, that bare metal atoms crowd only each other, that a co-reactant's own O, N, halogen, Si, B, Al or Zn species crowd only each other (but for O beside a halide or oxide precursor), and that all the rest crowd each other. In DFT's layers those groups do crowd each other. The assumption stands in for a real layer's defects and for reactions on top of it, so the groups' amounts can add up to more than a real face holds. One further run has a single group."}, "checks_against_measurements": ["This model missed our pass mark against published processes (70% of each outcome right, and temperatures within 50 K, better than guessing their median and 75% in order). So did an earlier version, whose cases guided its changes. It ran at its own doses, on flat faces, and is fitted to no case, but wasn't built blind to any. Growth counted, self-limited or not, at any temperature that the paper tried, unless one foreign solid stayed favoured. The figures are rev-vdW-DF2's. Its new cases are too few for a pass. Of 6 processes that grew the metal, it grew it in 3, but all of those are just old cases with one more dose. In 6 that grew an oxide or a nitride, it grew no metal, but nothing else either. For 7 precursors, its temperatures of decomposition were a mean 219 K from the published ones (42% of the absolute temperature; +162 K with its sign), or 120 K (23%; +40 K) if their carbon can become graphite, against 85 K for guessing their median. Many of the published ones are only upper bounds, and one is disputed. On the old cases, which are no test of the changes, it grew the metal in 19 of the 24 that did (RPBE in 4, and rev-vdW-DF2 in 2 if every adsorbate crowds every other), and wrongly in 3 of the 11 that didn't. It was off by 78 K (16%; +58 K) in 18 lowest reported temperatures of growth, against 47 K for guessing, and by 267 K (50%; +255 K) in 8 of decomposition, or 126 K (24%; +37 K) with graphite, against 86 K. Temperatures outside 50 to 650 °C count as those ends, and without graphite 9 of the 15 precursors didn't decompose below 650 °C. Most of the processes that grew the metal burn the ligands of Ru, Rh or Ir, and none confirms the model's growth from a chloride, or of a silicide or an aluminide.", "Against the tabulated enthalpies of 26 whole reactions of 12 precursors (halides, carbonyls and RuO₄), for each molecule of precursor, the mean absolute error was 1.57 eV (47% of the mean size) in rev-vdW-DF2, 1.59 (47%) in r²SCAN+rVV10, 1.94 (57%) in optB88-vdW and 1.76 (52%) in RPBE. Every one was too far uphill in every method, so the methods' spread doesn't show this error. VASP repeated three of them in all but RPBE, and was a further 0.05 to 0.36 eV uphill (2% to 13% of the error). In rev-vdW-DF2, 93 differences between them of over 0.3 eV (5.1 on average) were 15% off, and 95% had the right sign. So rev-vdW-DF2 missed our pass mark (0.5 eV and 15%). For 3 that burn two precursors' ligands, the mean absolute error was 5.53 eV (8.9% of the mean size) in rev-vdW-DF2, 4.46 (7.1%) in r²SCAN+rVV10, 5.67 (9.1%) in optB88-vdW and 4.88 (7.8%) in RPBE. So rev-vdW-DF2 missed our pass mark (the same).", "Against 15 barriers of small molecules on Ru, Rh, Ir and NiAl, derived from measurements (three are those of functionals that match molecular beams, one of them RPBE), the mean absolute error was 0.41 eV (46% of the mean size) in rev-vdW-DF2, 0.50 (55%) in r²SCAN+rVV10, 0.35 (39%) in optB88-vdW and 0.16 (18%) in RPBE. On average rev-vdW-DF2 put the 7 from the gas 0.56 eV (77%) too low, the 5 splittings on the surface 0.29 eV (31%) too low and the 3 recombinations 0.28 eV (22%) too high. In rev-vdW-DF2, 29 differences between them of over 0.2 eV (0.87 on average) were 58% off, and 86% had the right sign. So rev-vdW-DF2 missed our pass mark (0.2 eV and 25%, with differences under 50% off and 85% right in sign). RPBE met it. Trends between faces are barely tested. No measured case had a halogen, a precursor or a large ligand, or was on Mo or a silicide.", "Against 9 binding energies of H, O and small molecules on Ru, Rh and Ir, derived from measurements, the mean absolute error was 0.33 eV (29% of the mean size) in rev-vdW-DF2, 0.49 (43%) in r²SCAN+rVV10, 0.33 (29%) in optB88-vdW and 0.29 (25%) in RPBE. In rev-vdW-DF2, all of them were too strong. RPBE's error is mostly that of NH₃ and two alkanes, which it binds too weakly or not at all. In rev-vdW-DF2, 7 differences between them of over 0.2 eV (0.61 on average) were 25% off, and 100% had the right sign. So rev-vdW-DF2 missed our pass mark (0.2 eV and 25%, with differences under 50% off and 85% right in sign). Trends between faces are barely tested. No measured case had a halogen, a precursor or a large ligand, or was on Mo or a compound."], "this_network": {"fragments": 63, "steps": {"with a saddle": 84, "with no saddle on their lowest proposed path": 3, "with an estimated top": 3, "dropped, since a fragment of theirs falls apart by itself": 10}, "layers": 14}, "how_steps_are_given": "Each functional's list is the reaction energy and the barrier (electronic, in eV), and log10 of the rate constant per second at 200, 300 and 400 °C. All are for the bare face, and count from reactants that lie apart, so crowding changes them. A rate is the constant times each reactant's coverage, and a landing's is for one site at its dose's pressure. The bonds and the prefactor are rev-vdW-DF2's, and the prefactor goes with the electronic barrier at 300 °C. The lists of fastest steps rank only scissions, chosen transfers and desorption, and not additions or most other reverse steps, which may be faster.", "cycle": {"simulation": "rev-vdW-DF2's at 125 °C", "outcome": "self-limited growth, with solid Ir4Si5 favoured", "its last cycle's balance for each Ir atom, to two figures, without traces but with side reactions, which an endless supply of gas can make huge": "IrCl(CO)3(g) + 0.25 Si2H6(g) → Ir(s) + 0.5 SiCl2(g) + 3 CO(g) + 0.75 H2(g)", "doubt": "For its gases to leave at 125 °C, the model's crowding has to weaken their binding: SiCl2's by at least 2.0 eV. On a real face they may stay, or react in another way.", "route": "One closed route along that cycle's net flows, for one unit of Ir. Others run beside it, so its net reaction needn't be the balance.", "net": {"reaction": "IrCl(CO)3(g) + 1/4 Si2H6(g) → Ir(s) + 1/2 SiCl2(g) + 3 CO(g) + 3/4 H2(g)", "electronic energy, and free energy at 200, 300 and 400 °C with each gas at 1 bar, in eV": {"rev-vdW-DF2": [1.8, -0.3, -0.7, -1.09], "r²SCAN+rVV10": [2.03, -0.07, -0.47, -0.86], "optB88-vdW": [1.82, -0.29, -0.69, -1.08], "RPBE": [1.96, -0.14, -0.54, -0.93]}, "agreement": "The functionals agree on the sign at 300 °C, where they differ by up to 0.23 eV, or 38% of its mean size.", "by_other_methods": {"about": "Enthalpy at 298 K, partly from measurement. The gases and the solid's free atoms are in each method, in Gaussians, with rev-vdW-DF2's vibrations. The atoms condense by their elements' measured enthalpies of sublimation (CRC Handbook, 2000), and a compound forms from its elements in rev-vdW-DF2. It has no spin–orbit coupling, whose lowering of a heavy atom would put deposition further downhill. No rate or simulation uses it. Against the tabulated enthalpies of 12 reductions of gaseous halides and oxides by H₂, the mean absolute error was 0.46 eV (20% of the mean size) in ωB97M-V, 0.55 (23%) in ωB97M(2) and 0.35 (15%) in CCSD(T). So ωB97M-V missed our pass mark (0.5 eV and 15%). On the 26 reactions by which the slabs' methods were checked, the mean absolute error was 0.72 eV (21% of the mean size) in ωB97M-V, 0.85 (25%) in ωB97M(2) and 0.32 (9.4%) in CCSD(T). On the 3 that burn ligands, the mean absolute error was 1.68 eV (2.7% of the mean size) in ωB97M-V, 1.68 (2.7%) in ωB97M(2) and 0.32 (2.1%) in CCSD(T) (on the 1 that gave a value). No scored case had Rh or Ir.", "enthalpy_at_25_°C_eV": {"CCSD(T)": 1.24, "ωB97M-V": 0.92, "ωB97M(2)": 1.73}}}, "doses": [{"dose": "IrCl(CO)3", "sum": "IrCl(CO)3(g) + 1/2 Si* → Ir(s) + 1/2 SiCl2(g) + 3 CO(g)", "steps": [{"step": "IrCl(CO)3(g) → IrCl(CO)3*", "rev-vdW-DF2": [-3.33, 0.0, 3.7, 3.6, 3.6], "r²SCAN+rVV10": [-3.95, 0.0, 3.7, 3.6, 3.6], "optB88-vdW": [-3.24, 0.0, 3.7, 3.6, 3.6], "RPBE": [-1.56, 0.0, 3.7, 3.6, 3.6]}, {"step": "IrCl(CO)3* → Ir(CO)3* + Cl*", "times": "1/2", "rev-vdW-DF2": [-0.18, 0.13, 11.3, 11.5, 11.7], "r²SCAN+rVV10": [-0.14, 0.19, 10.6, 11.0, 11.2], "optB88-vdW": [-0.15, 0.15, 11.1, 11.3, 11.5], "RPBE": [-0.35, 0.11, 11.5, 11.7, 11.8], "bonds_at_the_saddle": "Ir–Cl 2.79 Å", "log10_prefactor": 12.7}, {"step": "IrCl(CO)3* + Si* → Ir(CO)3* + SiCl*", "times": "1/2", "rev-vdW-DF2": [-0.69, 0.37, 9.2, 9.8, 10.3], "r²SCAN+rVV10": [-0.66, 0.55, 7.2, 8.2, 8.9], "optB88-vdW": [-0.72, 0.36, 9.3, 9.9, 10.4], "RPBE": [-1.29, 0.34, 9.5, 10.1, 10.5], "bonds_at_the_saddle": "Ir–Cl 3.27 Å, Cl–Si 2.57 Å", "log10_prefactor": 13.1}, {"step": "Ir(CO)3* → Ir(CO)2* + CO*", "rev-vdW-DF2": [-0.28, 0.08, 12.1, 12.2, 12.3], "r²SCAN+rVV10": [-0.33, 0.08, 12.0, 12.2, 12.3], "optB88-vdW": [-0.31, 0.05, 12.4, 12.5, 12.6], "RPBE": [-0.39, 0.05, 12.4, 12.5, 12.6], "bonds_at_the_saddle": "Ir–C 2.45 Å", "log10_prefactor": 12.9}, {"step": "Ir(CO)2* → Ir(CO)* + CO*", "rev-vdW-DF2": [-0.04, 0.29, 9.3, 9.8, 10.2], "r²SCAN+rVV10": [-0.11, 0.22, 10.0, 10.4, 10.7], "optB88-vdW": [-0.03, 0.3, 9.2, 9.7, 10.1], "RPBE": [0.04, 0.43, 7.8, 8.6, 9.2], "bonds_at_the_saddle": "Ir–C 2.98 Å", "log10_prefactor": 12.4}, {"step": "Ir(CO)* → Ir* + CO*", "rev-vdW-DF2": [0.11, 0.48, 7.4, 8.2, 8.8], "r²SCAN+rVV10": [0.08, 0.45, 7.6, 8.4, 9.0], "optB88-vdW": [0.12, 0.52, 6.9, 7.9, 8.5], "RPBE": [0.26, 0.73, 4.7, 6.0, 7.0], "bonds_at_the_saddle": "Ir–C 2.27 Å", "log10_prefactor": 12.4}, {"step": "SiCl* + Cl* → SiCl2*", "times": "1/2", "rev-vdW-DF2": [0.27, 0.46, 8.0, 8.9, 9.5], "r²SCAN+rVV10": [0.38, 0.59, 6.6, 7.7, 8.5], "optB88-vdW": [0.19, 0.39, 8.8, 9.5, 10.0], "RPBE": [0.14, 0.37, 9.0, 9.7, 10.2], "bonds_at_the_saddle": "Si–Cl 2.63 Å", "log10_prefactor": 12.9}, {"step": "SiCl2* → SiCl2(g)", "times": "1/2", "rev-vdW-DF2": [3.54, 3.54, -19.5, -13.1, -8.7], "r²SCAN+rVV10": [4.19, 4.19, -26.4, -18.8, -13.5], "optB88-vdW": [3.44, 3.44, -18.4, -12.3, -7.9], "RPBE": [2.64, 2.64, -9.9, -5.2, -1.9], "log10_prefactor": 18.0}, {"step": "CO* → CO(g)", "times": "3", "rev-vdW-DF2": [2.18, 2.18, -6.5, -2.7, 0.0], "r²SCAN+rVV10": [2.43, 2.43, -9.2, -4.8, -1.8], "optB88-vdW": [2.13, 2.13, -6.0, -2.3, 0.4], "RPBE": [1.8, 1.8, -2.5, 0.7, 2.9], "log10_prefactor": 16.5}, {"step": "Ir* → Ir(s)", "reaction_energy_eV": {"rev-vdW-DF2": -1.83, "r²SCAN+rVV10": -1.93, "optB88-vdW": -1.73, "RPBE": -1.72}}]}, {"dose": "Si2H6", "sum": "1/4 Si2H6(g) → 3/4 H2(g) + 1/2 Si*", "steps": [{"step": "Si2H6(g) → SiH2* + SiH* + 3 H*", "times": "1/4", "note": "No minimum was found for Si2H6*, whose pieces stand for it.", "rev-vdW-DF2": [-5.42, 0.0, 5.0, 5.0, 4.9], "r²SCAN+rVV10": [-6.23, 0.0, 5.0, 5.0, 4.9], "optB88-vdW": [-5.13, 0.0, 5.0, 5.0, 4.9], "RPBE": [-4.15, 0.0, 5.0, 5.0, 4.9]}, {"step": "SiH2* → SiH* + H*", "times": "1/4", "note": "Its lowest proposed path had no saddle. Any further barrier is the height of a pose on that path over the lowest one.", "rev-vdW-DF2": [-0.92, 0.0, 13.0, 13.1, 13.1], "r²SCAN+rVV10": [-1.06, 0.0, 13.0, 13.1, 13.1], "optB88-vdW": [-0.84, 0.0, 13.0, 13.1, 13.1], "RPBE": [-0.83, 0.0, 13.0, 13.1, 13.1], "log10_prefactor": 13.1}, {"step": "SiH* → Si* + H*", "times": "1/2", "rev-vdW-DF2": [0.0, 0.69, 6.1, 7.3, 8.2], "r²SCAN+rVV10": [0.02, 0.75, 5.5, 6.8, 7.8], "optB88-vdW": [0.03, 0.71, 5.9, 7.1, 8.0], "RPBE": [0.11, 0.75, 5.4, 6.8, 7.7], "bonds_at_the_saddle": "Si–H 1.54 Å", "log10_prefactor": 13.4}, {"step": "2 H* → H2*", "times": "3/4", "rev-vdW-DF2": [0.96, 1.01, 4.0, 6.0, 7.3], "r²SCAN+rVV10": [1.18, 1.19, 2.2, 4.4, 6.0], "optB88-vdW": [0.88, 0.95, 4.7, 6.5, 7.8], "RPBE": [0.77, 0.93, 4.9, 6.7, 7.9], "bonds_at_the_saddle": "H–H 0.76 Å", "log10_prefactor": 14.9}, {"step": "H2* → H2(g)", "times": "3/4", "rev-vdW-DF2": [0.05, 0.05, 11.1, 11.0, 11.0], "r²SCAN+rVV10": [0.06, 0.06, 11.0, 10.9, 10.9], "optB88-vdW": [0.06, 0.06, 11.0, 10.9, 10.9], "RPBE": [-0.02, 0.0, 11.8, 11.6, 11.5], "log10_prefactor": 11.4}]}]}, "competing_reactions": {"fastest_steps_of_each_reactant_and_ligand": {"IrCl(CO)3*": [{"step": "IrCl(CO)3* → IrCl(CO)2* + CO*", "rev-vdW-DF2": [-0.59, 0.02, 12.4, 12.5, 12.5], "r²SCAN+rVV10": [-0.6, 0.02, 12.4, 12.4, 12.5], "optB88-vdW": [-0.61, 0.03, 12.4, 12.4, 12.4], "RPBE": [-0.77, 0.02, 12.4, 12.5, 12.5], "bonds_at_the_saddle": "Ir–C 2.74 Å", "log10_prefactor": 12.7}, {"step": "IrCl(CO)3* → Ir(CO)3* + Cl*", "values": "as above"}, {"step": "IrCl(CO)3* + Si* → Ir(CO)3* + SiCl*", "values": "as above"}, {"step": "IrCl(CO)3* → IrCl(CO)3(g)", "rev-vdW-DF2": [3.33, 3.33, -16.6, -10.5, -6.3], "r²SCAN+rVV10": [3.95, 3.95, -23.2, -16.0, -11.0], "optB88-vdW": [3.24, 3.24, -15.6, -9.7, -5.6], "RPBE": [1.56, 1.56, 2.3, 5.0, 6.9], "log10_prefactor": 18.7}], "CO*": [{"step": "CO* → CO(g)", "values": "as above"}, {"step": "CO* → C* + O*", "rev-vdW-DF2": [1.25, 3.12, -20.5, -14.8, -10.8], "r²SCAN+rVV10": [1.18, 3.24, -21.8, -15.9, -11.8], "optB88-vdW": [1.36, 3.23, -21.7, -15.8, -11.7], "RPBE": [1.66, 3.49, -24.5, -18.1, -13.6], "bonds_at_the_saddle": "C–O 1.82 Å", "log10_prefactor": 12.6}]}, "the_precursor_alone": {"about": "One dose and purge of the precursor on the clean face at 400 °C, in rev-vdW-DF2's simulation.", "gases_given_off_less_taken_up_per_nm2": {"CO(g)": 6700, "IrCl(CO)3(g)": -2200, "Cl2(g)": 1100, "Cl(g)": 0.019}, "left_on_each_nm2": {"Cl*": 7.8}, "doubt": "For its gases to leave at 400 °C, the model's crowding has to weaken their binding: Cl2's by at least 1.3 eV. On a real face they may stay, or react in another way.", "one_of_its_routes": "IrCl(CO)3(g) → Ir(s) + 1/2 Cl2(g) + 3 CO(g)", "steps": [{"step": "IrCl(CO)3(g) → IrCl(CO)3*", "values": "as above"}, {"step": "IrCl(CO)3* → IrCl(CO)2* + CO*, with no saddle by assumption", "note": "Many starts of IrCl(CO)3* fell apart as they relaxed on the learned potential PET-MAD, so the simulation lets it split and rejoin with no saddle, beside any path that has one. DFT didn't test that.", "reaction_energy_eV": {"rev-vdW-DF2": -0.59, "r²SCAN+rVV10": -0.6, "optB88-vdW": -0.61, "RPBE": -0.77}}, {"step": "IrCl(CO)2* → IrCl(CO)* + CO*", "rev-vdW-DF2": [-0.39, 0.41, 8.8, 9.6, 10.1], "r²SCAN+rVV10": [-0.48, 0.4, 9.0, 9.7, 10.2], "optB88-vdW": [-0.37, 0.41, 8.9, 9.6, 10.2], "RPBE": [-0.35, 0.41, 8.9, 9.6, 10.2], "bonds_at_the_saddle": "Ir–C 3.17 Å", "log10_prefactor": 13.2}, {"step": "IrCl(CO)* → IrCl* + CO*", "rev-vdW-DF2": [-0.28, 0.41, 9.0, 9.8, 10.3], "r²SCAN+rVV10": [-0.27, 0.46, 8.5, 9.4, 10.0], "optB88-vdW": [-0.31, 0.37, 9.4, 10.1, 10.6], "RPBE": [-0.58, 0.18, 11.5, 11.8, 12.0], "bonds_at_the_saddle": "Ir–C 2.63 Å", "log10_prefactor": 13.4}, {"step": "IrCl* → Ir* + Cl*", "rev-vdW-DF2": [0.87, 1.1, 0.7, 2.8, 4.2], "r²SCAN+rVV10": [0.85, 1.14, 0.4, 2.5, 4.0], "optB88-vdW": [0.91, 1.09, 0.9, 2.9, 4.3], "RPBE": [1.25, 1.41, -2.5, 0.1, 2.0], "bonds_at_the_saddle": "Ir–Cl 3.48 Å", "log10_prefactor": 12.5}, {"step": "CO* → CO(g)", "times": "3", "values": "as above"}, {"step": "2 Cl* → Cl2(g)", "times": "1/2", "note": "No minimum was found for Cl2*, whose pieces stand for it.", "rev-vdW-DF2": [3.61, 3.61, -22.0, -15.5, -10.9], "r²SCAN+rVV10": [4.18, 4.18, -28.1, -20.5, -15.2], "optB88-vdW": [3.5, 3.5, -20.9, -14.6, -10.1], "RPBE": [2.54, 2.54, -10.6, -6.1, -2.9], "log10_prefactor": 16.2}, {"step": "Ir* → Ir(s)", "values": "as above"}]}, "by_thermodynamics": {"about": "Each reactant's most favourable overall reaction by itself or with the film, whatever its rate, among the calculated solids and this network's gases, by rev-vdW-DF2's free energy at 300 °C.", "IrCl(CO)3": {"reaction": "IrCl(CO)3(g) → Ir(s) + 3/2 C(s) + 3/2 CO2(g) + 1/2 Cl2(g)", "electronic energy, and free energy at 200, 300 and 400 °C with each gas at 1 bar, in eV": {"rev-vdW-DF2": [-1.01, -1.26, -1.31, -1.36], "r²SCAN+rVV10": [-1.0, -1.25, -1.3, -1.35], "optB88-vdW": [-0.83, -1.08, -1.13, -1.18], "RPBE": [-0.26, -0.51, -0.56, -0.61]}, "agreement": "The functionals agree on the sign at 300 °C, where they differ by up to 0.75 eV, or 70% of its mean size."}, "Si2H6": {"reaction": "6 Ir(s) + Si2H6(g) → 2 Ir3Si(s) + 3 H2(g)", "electronic energy, and free energy at 200, 300 and 400 °C with each gas at 1 bar, in eV": {"rev-vdW-DF2": [-3.38, -4.38, -4.56, -4.74], "r²SCAN+rVV10": [-3.64, -4.63, -4.82, -5.0], "optB88-vdW": [-3.03, -4.03, -4.21, -4.39], "RPBE": [-3.05, -4.04, -4.22, -4.41]}, "agreement": "The functionals agree on the sign at 300 °C, where they differ by up to 0.61 eV, or 14% of its mean size."}}, "decomposition_in_the_gas": {"method": "Single points in Gaussian bases in our DFT code, on PBE0-D3(BJ) structures, for the single steps that a search with the learned potential OrbMol-v2 found likeliest. Saddles have transition-state theory's rates, and bonds that break without one a ceiling, from rejoining at every collision. The rates are for 10 Pa of the vapour in 100 Pa of N2, and are forward ones alone, so less is lost where the products rejoin. Surfaces, chains and routes of several steps aren't counted, and can be far faster. Against 5 measured rates of silanes' and aluminium alkyls' eliminations at high pressure, the rates were off by a mean factor of 18.1 in ωB97M-V, 19.8 in PBE0-D3(BJ) and 86.0 in r²SCAN-D4. As free-energy barriers, in ωB97M-V, 8 differences between them of over 0.2 eV (0.68 on average) were 29% off, and 100% had the right sign. So ωB97M-V missed our pass mark (tenfold, with differences under 50% off and 85% right in sign). No transition metal's rate was checked, nor the slowing at low pressure. These rates aren't in the simulation.", "IrCl(CO)3": {"fastest_at_400_°C": "IrCl(CO)3 → IrCl(CO)2 + CO", "log10 of a ceiling on the calculated channels' forward rate per second at 200, 300 and 400 °C": {"ωB97M-V": [0.7, 2.7, 3.9], "PBE0-D3(BJ)": [-0.1, 2.1, 3.5], "r²SCAN-D4": [0.0, 2.2, 3.6], "ωB97M(2)": [0.2, 2.4, 3.7], "CCSD(T)": [1.0, 2.9, 4.1]}}, "Si2H6": {"fastest_at_400_°C": "Si2H6 → SiH4 + SiH2", "doubts": ["Some of these results are doubtful; see the notes after them."], "log10 of the calculated channels' forward rate per second at 200, 300 and 400 °C": {"ωB97M-V": [-7.6, -3.8, -1.2], "PBE0-D3(BJ)": [-9.8, -5.4, -2.5], "r²SCAN-D4": [-9.9, -5.5, -2.6], "ωB97M(2)": [-8.0, -4.1, -1.5], "CCSD(T)": [-8.0, -4.1, -1.5]}, "notes_on_the_results": {"doubts": ["This molecule is one of the check's. At 327 °C and high pressure, ωB97M-V's rate for single molecules is 25 times too fast."]}}}}, "simulated_growth": {"about": "Simulated every 25 °C. Growth is the metal's atoms a nm² in the last cycle, and counts from 0.15. It's unlimited, as in chemical vapour deposition, if it's over 30 or if a dose of the precursor by itself still deposits over a quarter as much after 200 to 1,900 s of it, on the shared steps, which lack any traps or routes that this cycle's add. That deposit may then still be changing, by tenfold or more. What one reactant deposits otherwise is named at about that share, and etching is a net loss of the metal. Such rates assume an endless supply of gas. Self-limited growth needn't be saturated, since the cycle may clear the residues that stop a reactant by itself. A window is where growth is self-limited, the metal's share of the deposit is within 9 at.% of the film's, the precursor doesn't go on depositing with its residues, and no foreign solid is named. One is named only if it's favoured at the end of every dose (in unlimited growth, of the precursor's), among the elements and the incomplete set of compounds, nearly all binary, that were calculated. The face also has to hold over one atom a nm² of each of its foreign elements, even if only in whole ligands, so a solid may be favoured within a window too. Of several, the one that gains most for each of its atoms is named, though another may be more stable. All four functionals put every checked deposition from a halide, a carbonyl or RuO4 too far uphill, by about half of its enthalpy's mean size, so a lack of growth, or etching, may be false even where they agree.", "doubt": "The precursor's carbon has no sink in the model's main runs, so any that stays shuts the face, and limits the growth by assumption. A lack of deposition by the precursor alone, or a window's upper end, is therefore no sign that it's stable. In the other limit, if its carbon can also become graphite with no barrier, which may be too easy, the precursor alone first goes on depositing at 200 °C in rev-vdW-DF2. Only bare C atoms and chains become graphite, so any other fragments can jam the face, and delay that by over 100 K. IrCl3 (which is assumed to be as volatile as IrI3) leaves as fast as its vapour pressure in the model allows at 525 to 600 °C in rev-vdW-DF2; 575 to 650 °C in r²SCAN+rVV10; 550 to 650 °C in optB88-vdW. That rate is an upper bound, and the pressure can be several powers of ten off, so any etching, onset or end of growth there is unsure. At 175 to 225 °C in rev-vdW-DF2; 200 to 275 °C in r²SCAN+rVV10; 150 to 225 °C in optB88-vdW growth counts as unlimited only because it's over 30 atoms a nm². It may be saturated, since one layer of Si or B can reduce about 70. ", "rev-vdW-DF2": {"°C": [100, 150, 200, 250, 300, 350, 400], "Ir in a cycle": [3.0, 25, 43, 55, 87, 390, 2300], "Ir from the precursor alone, with no sink for its carbon": [0.019, 0, 0.16, 3.2, 39, 340, 2200], "Ir from the precursor alone, if its residues can form solids, and its carbon graphite, with no barrier": [0.019, 0, 0.16, 3.2, 39, 340, 2200], "C left in broken ligands by its first dose": [0, 0, 0, 0, 0, 0, 0], "at_50_°C_where_the_cycles_give_no_growth": {"left_on_each_nm2": {"Si*": 16, "Ir(CO)3*": 2.8, "CO*": 1.0, "H*": 0.4}, "most_limiting_step": "CO* → CO(g), in the dose and purge of IrCl(CO)3. Its barrier on the bare face is 2.18 eV. Made ten times faster both ways, it raises the growth a few cycles later from 0.027 to 0.11, the most of 9 tried that pile up no residue. Over the last 20 of 200 more cycles the mean growth is 0.11 with that haste, and 0.027 without."}}, "r²SCAN+rVV10": {"outcomes": {"50 to 75 °C": "no growth of Ir, with solid Ir3Si4 favoured", "100 to 175 °C": "self-limited growth, with solid Ir3Si4 favoured", "200 °C": "unlimited growth, with solid IrSi favoured", "225 to 650 °C": "unlimited growth"}, "°C": [100, 150, 200, 250, 300, 350, 400], "Ir in a cycle": [0.3, 4.7, 34, 45, 56, 77, 240], "Ir from the precursor alone, with no sink for its carbon": [0.021, 0, 0.0072, 0.16, 2.5, 26, 190], "Ir from the precursor alone, if its residues can form solids, and its carbon graphite, with no barrier": [0.021, 0, 0.0072, 0.16, 2.5, 26, 190], "C left in broken ligands by its first dose": [0, 0, 0, 0, 0, 0, 0], "at_75_°C_where_the_cycles_give_no_growth": {"left_on_each_nm2": {"Si*": 14, "CO*": 5.1, "SiCl*": 1.8, "H*": 1.7}, "most_limiting_step": "Ir(CO)* → Ir* + CO*, in the dose and purge of Si2H6. Its barrier on the bare face is 0.45 eV. Made ten times faster both ways, it raises the growth a few cycles later from 0.023 to 0.062, the most of 9 tried that pile up no residue. Over the last 20 of 200 more cycles the mean growth is 0.036 with that haste, and 0.023 without. It makes a bare adatom, which real growth may not need."}}, "optB88-vdW": {"outcomes": {"50 °C": "no growth of Ir, with solid Ir4Si5 favoured", "75 °C": "self-limited growth, with solid Ir4Si5 favoured", "100 °C": "self-limited growth, with solid Ir3Si4 favoured", "125 °C": "self-limited growth, with solid Ir4Si5 favoured", "150 °C": "unlimited growth, with solid IrSi favoured", "175 to 650 °C": "unlimited growth"}, "°C": [100, 150, 200, 250, 300, 350, 400], "Ir in a cycle": [3.6, 31, 48, 55, 83, 350, 2000], "Ir from the precursor alone, with no sink for its carbon": [0.029, 0, 0.14, 2.8, 34, 300, 2000], "Ir from the precursor alone, if its residues can form solids, and its carbon graphite, with no barrier": [0.029, 0, 0.14, 2.8, 34, 300, 2000], "C left in broken ligands by its first dose": [0, 0, 0, 0, 0, 0, 0], "at_50_°C_where_the_cycles_give_no_growth": {"left_on_each_nm2": {"Si*": 14, "Ir(CO)3*": 2.8, "SiCl*": 1.3, "CO*": 0.68}}}, "RPBE": {"outcomes": {"50 °C": "no growth of Ir, with solid Ir3Si4 favoured", "75 °C": "self-limited growth, with solid Ir4Si5 favoured", "100 to 125 °C": "no growth of Ir, with solid Ir3Si4 favoured", "150 °C": "no growth of Ir, with solid IrSi favoured", "175 to 250 °C": "self-limited growth, with solid IrSi favoured", "275 to 650 °C": "unlimited growth"}, "°C": [100, 150, 200, 250, 300, 350, 400], "Ir in a cycle": [0, 0.03, 1.2, 20, 44, 150, 720], "Ir from the precursor alone, with no sink for its carbon": [0, 0, 0.13, 2.8, 19, 120, 700], "Ir from the precursor alone, if its residues can form solids, and its carbon graphite, with no barrier": [0, 0, 0.13, 2.8, 19, 120, 700], "C left in broken ligands by its first dose": [0, 0, 0, 0, 0, 0, 0], "at_50_°C_where_the_cycles_give_no_growth": {"left_on_each_nm2": {"Si*": 16, "IrCl*": 2.5, "Ir(CO)2*": 2.0, "CO*": 0.067}, "most_limiting_step": "The face is still slowly filling with Cl, of which the doses remove less than they bring."}}, "rev-vdW-DF2, if every adsorbate crowds every other": {"50 to 650 °C": "no growth of Ir, with solid IrSi favoured"}, "rev-vdW-DF2, if a metal atom can join or leave the film with one halogen, as at a kink": {"50 to 100 °C": "self-limited growth, with solid Ir3Si4 favoured", "125 to 650 °C": "unlimited growth"}}, "one_simulated_cycle": {"about": "Cycle 5 of rev-vdW-DF2's simulation at 125 °C, on each nm². Only the largest amounts are given.", "doses": [{"dose": "IrCl(CO)3", "gases_given_off_less_taken_up": {"CO(g)": 18, "IrCl(CO)3(g)": -6.1, "SiCl2(g)": 2.2}, "left_after_its_purge": {"Si*": 13, "CO*": 8.9, "SiCl*": 1.6}}, {"dose": "Si2H6", "gases_given_off_less_taken_up": {"H2(g)": 4.5, "Si2H6(g)": -1.5, "SiCl2(g)": 0.78, "CO(g)": 0.29}, "left_after_its_purge": {"Si*": 16, "CO*": 8.6}}]}, "simulated_window_up_to_400_°C": {"rev-vdW-DF2": "none", "r²SCAN+rVV10": "none", "optB88-vdW": "none", "RPBE": "none", "agreement": "No functional has one.", "rev-vdW-DF2, if every adsorbate crowds every other": "none", "rev-vdW-DF2, if a metal atom can join or leave the film with one halogen, as at a kink": "none", "self-limited growth, without the window's other conditions": {"rev-vdW-DF2": "75 to 150 °C", "r²SCAN+rVV10": "100 to 175 °C", "optB88-vdW": "75 to 125 °C", "RPBE": "75 and 175 to 250 °C"}}}